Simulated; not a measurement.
{"formula": "Mg2Ge", "space_group": "Pnma", "property": "electric field gradients and quadrupole couplings", "method": {"name": "r²SCAN", "program": "dft", "known_error": "In our tests on 74 crystals, 83 quadrupole couplings of various elements lay typically 10% from the measured ones, and within 25% four times in five, though small ones can be far off."}, "notes": ["The gradients are for atoms at rest. Vzz is the tensor's principal value of largest size. A coupling is the size of eQVzz/h, for the isotope's tabulated quadrupole moment Q (Stone, IAEA, INDC(NDS)-0833, 2021). A site's number counts its element's sites in the structure's order."], "caution": "Some of these results are doubtful; see the notes after them.", "values": {"sites": {"Mg1": {"Vzz_1e21_V_per_m2": -0.26, "asymmetry": 0.75, "Vzz_axis": "at 17° to its shortest bond (to Ge)", "isotope": "25Mg", "quadrupole_coupling_size_MHz": 1.26, "highest_NQR_line_MHz": 0.349}, "Mg2": {"Vzz_1e21_V_per_m2": -0.44, "asymmetry": 0.69, "Vzz_axis": "at 13° to its shortest bond (to Ge)", "isotope": "25Mg", "quadrupole_coupling_size_MHz": 2.14, "highest_NQR_line_MHz": 0.594}, "Ge": {"Vzz_1e21_V_per_m2": 2.37, "asymmetry": 0.3, "isotope": "73Ge", "quadrupole_coupling_size_MHz": 11.2, "highest_NQR_line_MHz": 1.86}}}, "structure": {"cell": {"a": 7.049, "b": 4.221, "c": 8.043}, "sites": [["Mg", "4c", 0.0312, 0.25, 0.1659], ["Mg", "4c", 0.1399, 0.25, 0.5617], ["Ge", "4c", 0.2524, 0.25, 0.8761]], "relaxed_in": "r²SCAN", "starting_structure": "a calculated one from the Open Quantum Materials Database"}, "ground_state": {"method": "r²SCAN", "program": "dft", "energy_above_hull_meV_per_atom": 93, "magnetic_order": "none"}, "notes_on_the_results": {"notes": ["At Ge, a coarser mesh of k-points may change the gradient by up to a quarter, or by 0.04 × 10²¹ V/m² where it is small.", "The remaining notes are on the crystal's structure and ground state.", "The crystal lies 93 meV per atom above another structure of this formula, a measured one (COD 9009014) in space group Fm-3m."]}, "run_times": {"this_property": ["r²SCAN single point with electric field gradients (12 atoms, 792 k-points): 19 s on 16 vCPUs (AMD EPYC).", "r²SCAN single point with electric field gradients (12 atoms, 360 k-points): 21 s on 4 vCPUs (AMD EPYC).", "Together these used 6.5 vCPU-minutes."]}}